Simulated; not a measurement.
{"formula": "C8H14N2O9", "space_group": "P2_1", "property": "orbital make-up of the electronic states", "method": {"name": "r²SCAN+rVV10, with Löwdin's projections of the states", "program": "our DFT code", "known_error": "In our tests on 61 crystals, our DFT code and VASP agreed within 0.05 eV on a centre and 1 point on a share nine times in ten, but another choice of orbitals often changes a share by 10 to 60% of itself, and typically moves a centre by 0.1 eV, or by 0.3 for an early metal's d and 0.7 for a metal's p."}, "notes": ["Our DFT code projects the states on free atoms' orbitals, made orthogonal by Löwdin's method, and our own script averages over energy, so counts and shares are approximate.", "A shell's centre is the mean energy of the middle 80% of its filled states, over all its element's atoms, and its marks are the means around their 10% and 90% points. Its count includes its share of the bonds, so a formally empty shell has one too.", "What a shell has below the lowest energy that is counted, as in the 2s bands of N, O and F, is left out, so its count can be short.", "Energies are from the valence-band top, and states are counted down to −12 eV. A shell may have gaps between its marks, so its centre is a mean and needn't be a level. Weight in a distant band can pull a mark far out, and the centre too.", "The shares of the highest filled and the lowest empty state are means over any states that are degenerate with them. Those within 0.3 eV can differ, since a flatter band nearby can outweigh that state.", "The rest of the states lies in shells that aren't named, such as most elements' outer s, or in no orbital, as between the atoms.", "The remaining notes are on the crystal's structure and ground state.", "In a crystal of molecules, the gap in r²SCAN+rVV10 was typically 35 to 45% narrower than by G₀W₀ in our tests."], "values": {"filled_shells": {"C 2p": {"electrons_per_atom": 2.3, "centre_eV": -5.45, "lower_mark_eV": -9.2, "upper_mark_eV": -2.0}, "H 1s": {"electrons_per_atom": 0.5, "centre_eV": -6.28, "lower_mark_eV": -9.7, "upper_mark_eV": -2.5}, "O 2p": {"electrons_per_atom": 4.7, "centre_eV": -3.3, "lower_mark_eV": -7.7, "upper_mark_eV": -0.5}, "N 2p": {"electrons_per_atom": 4.0, "centre_eV": -6.21, "lower_mark_eV": -8.9, "upper_mark_eV": -0.9}}, "shares_within_0.3_eV_of_the_valence_band_top_percent": {"O 2p": 75, "C 2p": 17, "N 2p": 3, "H 1s": 2, "the rest": 3}, "shares_within_0.3_eV_of_the_conduction_band_bottom_percent": {"C 2p": 52, "O 2p": 33, "H 1s": 6, "N 2p": 2, "the rest": 8}, "shares_of_the_highest_filled_state_percent": {"O 2p": 73, "C 2p": 17, "N 2p": 4, "H 1s": 2, "the rest": 3}, "shares_of_the_lowest_empty_state_percent": {"C 2p": 49, "O 2p": 34, "H 1s": 8, "N 2p": 1, "the rest": 8}}, "structure": {"cell": {"a": 5.026, "b": 9.253, "c": 11.549, "beta": 93.79}, "sites": [["C", "2a", 0.0099, -0.0054, 0.1934], ["C", "2a", 0.0429, 0.9592, 0.6903], ["C", "2a", 0.0724, 0.5, 0.0191], ["C", "2a", 0.1065, 0.3681, 0.5146], ["C", "2a", 0.1245, 0.8952, 0.5764], ["C", "2a", 0.1463, 0.9865, 0.0772], ["C", "2a", 0.2223, 0.0177, 0.2912], ["C", "2a", 0.2888, 0.992, 0.7677], ["H", "2a", 0.0711, 0.5569, 0.3298], ["H", "2a", 0.0778, 0.3815, 0.2651], ["H", "2a", 0.0897, 0.391, 0.7929], ["H", "2a", 0.214, 0.7037, 0.6696], ["H", "2a", 0.2271, 0.6892, 0.5264], ["H", "2a", 0.2427, 0.8811, 0.0713], ["H", "2a", 0.2577, 0.9707, 0.5358], ["H", "2a", 0.2518, 0.1816, 0.0355], ["H", "2a", 0.3296, 0.598, 0.8519], ["H", "2a", 0.3962, 0.4061, 0.0865], ["H", "2a", 0.3249, 0.1916, 0.6979], ["H", "2a", 0.4747, 0.7682, 0.6044], ["H", "2a", 0.4232, 0.6403, 0.1949], ["H", "2a", 0.471, 0.4338, 0.6261], ["O", "2a", 0.0959, 0.6077, 0.0801], ["O", "2a", 0.0842, 0.2647, 0.5819], ["O", "2a", 0.1652, 0.613, 0.8031], ["O", "2a", 0.2356, 0.3898, 0.0238], ["O", "2a", 0.2224, 0.1239, 0.3543], ["O", "2a", 0.2971, 0.4583, 0.5177], ["O", "2a", 0.3394, 0.0954, 0.0683], ["O", "2a", 0.4006, 0.9146, 0.3007], ["O", "2a", 0.3776, 0.8955, 0.8357], ["N", "2a", 0.2722, 0.7569, 0.5958], ["N", "2a", 0.4065, 0.1183, 0.7559]], "relaxed_in": "r²SCAN+rVV10", "starting_structure": "a measured one from the Crystallography Open Database"}, "ground_state": {"method": "r²SCAN+rVV10", "program": "our DFT code", "energy_above_hull_meV_per_atom": 132, "magnetic_order": "none"}, "notes_on_the_results": {"notes": ["The remaining notes are on the crystal's structure and ground state.", "Its volume ends 8% smaller than in the measured structure from which it began. The calculation leaves out thermal and zero-point expansion."]}, "run_times": {"this_property": ["Our DFT code, r²SCAN+rVV10 single point with density of states (66 atoms, 45 k-points, 330-point k-mesh for the density of states): 2.8 min on 16 vCPUs (AMD EPYC)."]}}